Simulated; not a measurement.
{"formula": "RhPd2Pt2", "space_group": "C2/m", "property": "plasma frequency and Fermi velocity", "method": {"name": "r²SCAN", "program": "The DFT code and BoltzTraP2 26.3.1", "known_error": "In our tests on 28 metals, its plasma frequencies missed the measured ones by 13% in the median and were mostly too high, most of all in the magnets Fe and FeSn, at 1.7 and 2.6 times the measured."}, "notes": ["BoltzTraP2 interpolated the bands from 14138 irreducible k-points. The sums over the Fermi surface are at 300 K, without spin–orbit coupling. The plasma frequency is Drude's, unscreened. All electrons are taken to have one mean free path λ, which isn't calculated. Correlations that make electrons heavier are left out.", "These are the figures of the magnetic order that is given, and can change much with that order.", "The remaining notes are on the crystal's structure and ground state.", "The magnetic orders were compared without spin–orbit coupling, which is strong on Rh, and can change which is lowest.", "r²SCAN can give a metal moments that are too large, or that the real one lacks, and can choose the wrong order."], "values": {"plasma_frequency_eV": 5.86, "rms_fermi_velocity_1e5_m_per_s": 4.03, "resistivity_times_mean_free_path_1e-16_ohm_m2": 6.83, "lowest_plasma_frequency_eV": 5.3, "highest_plasma_frequency_eV": 6.23, "resistivity_times_mean_free_path_along_best_axis_1e-16_ohm_m2": 6.27, "resistivity_times_mean_free_path_along_worst_axis_1e-16_ohm_m2": 7.75, "spin_polarisation_of_current_percent": -11}, "structure": {"cell": {"a": 8.748, "b": 3.9, "c": 6.182, "beta": 135.04}, "sites": [["Rh", "2a", 0, 0, 0], ["Pd", "4i", 0.3988, 0, 0.5989], ["Pt", "4i", 0.2021, 0, 0.8038]], "relaxed_in": "r²SCAN", "starting_structure": "a calculated one from the Alexandria database"}, "ground_state": {"method": "r²SCAN", "program": "dft", "energy_above_hull_meV_per_atom": 28, "magnetic_order": "ferromagnetic"}, "notes_on_the_results": {"notes": ["The plasma frequency is 6.23 eV at 13° from the normal to the ab plane, 6.00 along b and 5.30 at 13° from a, with a root mean square of 5.86.", "The resistivity times λ is 6.27 × 10⁻¹⁶ Ω m² at 14° from the normal to the ab plane, 6.62 along b and 7.75 at 14° from a, with a harmonic mean of 6.83.", "The mean plasma frequency is 3.90 eV for the majority spin and 4.37 eV for the minority spin, which add in squares. In these sums the two spins have 0.58 and 0.63 states per eV and atom, with root-mean-square velocities of 3.87 and 4.18 × 10⁵ m/s. With one relaxation time, the current's spin polarisation is 11%, in favour of the minority spin."]}, "run_times": {"this_property": ["r²SCAN single point with band energies, 40 runs (5 atoms, 1,296 k-points, spin-polarised): from 10 s (bands at 320 k-points) to 55 s (bands at 707 k-points) on 16 vCPUs, summing to 14 min.", "BoltzTraP2, band interpolation and Boltzmann transport, 3 runs (5 atoms): from 19 s (16 bands, 296 irreducible k-points) to 44 s (16 bands, 2,295 irreducible k-points) on 4 vCPUs (Intel Xeon), summing to 88 s.", "BoltzTraP2, band interpolation and Boltzmann transport, 2 runs (5 atoms): 2.6 min (17 bands, 6,298 irreducible k-points) and 13 min (18 bands, 14,138 irreducible k-points) on 32 vCPUs (Intel Xeon).", "Together these used 12 vCPU-hours."]}}